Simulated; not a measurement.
{"material": "amorphous Ti₃₅Zr₃₃Si₃₂ oxide", "family": "amorphous high-κ oxides", "design": {"base": "Zr", "second": "Ti", "second_percent": 35, "third": "Si", "third_percent": 32, "fourth": null, "fourth_percent": 0, "nitrogen": 0}, "nominal_atomic_percent": {"O": 66.67, "Si": 10.67, "Ti": 11.67, "Zr": 11.0}, "method": "The learned potential PET-MAD-S 1.6 cooled 6 melts of about 100 atoms (starting temperature 3700 to 4500 K) at 82 to 98 K/ps, with its pressure corrected to DFT's, to 45% of their starting temperature, and then to 300 K in a few ps. r²SCAN+rVV10 then relaxed each glass's atoms and volume at 0 K. Springs kept the hot anions from pairing. So fast a quench leaves more disorder than a real glass has, and the composition may really crystallise or unmix. VASP then calculated the cells in r²SCAN+rVV10 at one k-point, without spin. A cell counts as relaxed if no force is over 0.15 eV/Å. A learned potential proposes how the ions follow a strain or a field, and directions in which it slides are pinned. That can leave one cell's modulus a fifth too high. The moduli are Voigt's averages, an upper bound. Neighbours are counted within 1.32 times the cation's usual distance to its three nearest anions, and their means are over the cations. The mean bond length averages each kind of bond's median. The formation energy is from the elements' crystals and molecules, whose runs had their own cutoff and k-meshes, with no correction. The electrons' responses are plain r²SCAN's. The spectrum is of independent electrons on a finer mesh, with the empty bands raised by HSE06's shift. Tauc's line is fitted where α is 30,000 to 200,000 per cm, and no gap is given where it ends well below the cells' lowest transitions. The index is at 633 nm, from ε∞ in a finite field, with that spectrum's dispersion.", "check_against_measurements": {"summary": "Against measurements on dense films and bulk glasses of oxides and oxynitrides, this method's mean error, and its root-mean-square error in a change, were: density 1% low and 5% (45 cases); Young's modulus 18% low and 21% (29 cases); index 1% high and 3% (34 cases); dielectric constant κ 3% low and 37% (76 cases); Tauc gap 13% low and 23% (31 cases, and 1 with no value). Over amorphous materials of all sorts, they were 1% high and 2% for 50 bond lengths, and 1% high and 13% for 53 coordination numbers. No formation energy or thermal conductivity was compared.", "properties": {"density": {"bar": "met", "least_change_taken_as_resolved": "12%"}, "Young's modulus": {"bar": "missed, with an error in a change of 21% (23% among films), against a bar of 11% and 64% for predicting no change", "least_change_taken_as_resolved": "26%"}, "refractive index": {"bar": "missed, with an error in a change of 4.1% among films, against a bar of 3.5% and 19% for predicting no change", "least_change_taken_as_resolved": "7%"}, "dielectric constant κ": {"bar": "missed, with an error in a change of 37% (45% among films), against a bar of 15% and 90% for predicting no change", "least_change_taken_as_resolved": "57%"}, "Tauc gap": {"bar": "missed, with an error in a change of 23%, against a bar of 9% and 39% for predicting no change", "least_change_taken_as_resolved": "26%"}, "mean bond length": {"bar": "missed, with an error in a change of 2.7% among films, against a bar of 2% and 22% for predicting no change", "least_change_taken_as_resolved": "4%"}, "mean coordination number": {"bar": "missed, with an error in a change of 13% (15% among films), against a bar of 10% and 69% for predicting no change", "least_change_taken_as_resolved": "17%"}}}, "known_limit": "In the comparison with measurements, five of nine films with much La or Zr had a calculated κ of 1.6 to 1.8 times the measured one, though two of LaLuO₃ had a third too little. So a rise in κ that comes from adding either may not be real.", "density_g_per_cm3": {"mean": 3.83, "standard_error": 0.052, "cells": 6}, "youngs_modulus_gpa": {"mean": 105.333, "standard_error": 7.204, "cells": 5}, "refractive_index": {"mean": 2.009, "standard_error": 0.025, "cells": 4}, "static_dielectric_constant": {"mean": 14.618, "standard_error": 1.053, "cells": 4}, "tauc_gap_ev": {"mean": 4.449, "standard_error": 0.051, "cells": 4}, "mean_coordination": {"mean": 5.215, "standard_error": 0.07, "cells": 6}, "mean_bond_length_angstrom": {"mean": 1.93, "standard_error": 0.004, "cells": 6}, "formation_energy_ev_per_atom": {"mean": -3.277, "standard_error": 0.006, "cells": 6}, "reuss_lower_bound_on_youngs_modulus_gpa": 96.902, "neighbours": {"O": {"Si": {"number": 0.652, "median_distance_angstrom": 1.629}, "Ti": {"number": 0.92, "median_distance_angstrom": 1.92}, "Zr": {"number": 1.035, "median_distance_angstrom": 2.13}}, "Si": {"O": {"number": 4.078, "median_distance_angstrom": 1.629}}, "Ti": {"O": {"number": 5.257, "median_distance_angstrom": 1.92}}, "Zr": {"O": {"number": 6.273, "median_distance_angstrom": 2.13}}}, "spectrum": {"note": "Near and below the gap it includes the defect states that so fast a quench leaves.", "photon_energy_ev": [3.4, 3.9, 4.4, 4.9, 5.4, 5.9, 6.4, 6.9, 7.4], "epsilon_2": [0.0, 0.0, 0.023, 0.472, 1.786, 2.762, 3.222, 3.532, 3.853]}, "notes_on_the_results": {"remarks": ["Cell 2 gave no elastic constants. They came out unstable, which this method's noise can cause.", "HSE06's highest filled and lowest empty levels at Γ, which may be a defect's, lie 4.34, 4.53, 4.53, 4.20 eV apart in the cells. It puts the six levels on each side of the gap 1.25 eV further apart, on average, than r²SCAN does.", "Tauc's line is fitted to the cells' mean r²SCAN spectrum of independent electrons, raised by that much, where α is 30,000 to 200,000 cm⁻¹. α first reaches 10,000 cm⁻¹ at 4.60 eV and 100,000 cm⁻¹ at 5.15 eV.", "The cells' own indices are 2.049, 1.951, 1.982, 2.053, and those cells' mean density is 3.849 g/cm³."]}, "run_times": ["melt and quench on the learned potential PET-MAD-S 1.6 (with VASP's single points, to correct its pressure), 6 runs (96 to 102 atoms): 3,944 to 8,823 s each on 4 vCPUs (AMD EPYC, Intel Xeon).", "r²SCAN+rVV10 relaxation in VASP, 6 runs (96 to 102 atoms): 359 to 9,798 s each on 16 vCPUs (AMD EPYC, Intel Xeon).", "r²SCAN response to a field in VASP, 4 runs (96 to 102 atoms): 942 to 2,407 s each on 16 vCPUs (AMD EPYC, Intel Xeon).", "r²SCAN+rVV10 force constants in VASP, 4 runs (96 to 102 atoms): 300 to 1,232 s each on 16 vCPUs (AMD EPYC, Intel Xeon).", "r²SCAN+rVV10 elastic constants in VASP, 5 runs (96 to 102 atoms): 818 to 1,726 s each on 16 vCPUs (AMD EPYC, Intel Xeon).", "HSE06 levels in VASP, 4 runs (96 to 102 atoms): 186 to 260 s each on 16 vCPUs (AMD EPYC, Intel Xeon).", "r²SCAN optical spectrum in VASP, 4 runs (96 to 102 atoms): 861 to 1,072 s each on 16 vCPUs (AMD EPYC).", "r²SCAN response to a field in VASP (again, by damped steps, as the Born charges had missed their sum rule) (102 atoms): 4,706 s on 16 vCPUs (Intel Xeon).", "r²SCAN+rVV10 elastic constants in VASP, with no result: 1,553 s on 16 vCPUs (AMD EPYC)."]}